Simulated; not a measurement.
{"formula": "BaTeO4", "space_group": "P2_1/c", "property": "refractive index and optical absorption", "method": {"name": "r²SCAN by independent particles, moved to HSE06's gap, without excitons, local fields, phonons or spin–orbit coupling", "program": "dft", "known_error": "In our tests on 54 crystals with direct gaps over 1.2 eV, it missed the refractive index measured below the gap by 3% on average, while Abbe numbers were about a quarter too high, and absorption near the edge was often only half the measured."}, "notes": ["If p, d or f levels of Te form a band edge, spin–orbit coupling mixes them, which can brighten a weak or forbidden transition, though not one that parity forbids, and can shrink the spread between polarisations.", "The remaining notes are on the crystal's structure and ground state.", "The gap in r²SCAN is typically 20 to 30% too narrow, by our tests."], "values": {"refractive_index_at_long_wavelengths": 1.79, "electronic_permittivity": 3.19, "refractive_index_at_589_nm": 1.81, "refractive_index_at_589_nm_by_polarisation": {"at 20° from a": 1.8, "along b": 1.81, "at 41° from c": 1.83}, "birefringence_at_long_wavelengths": 0.03, "birefringence_at_589_nm": 0.034, "abbe_number": 41, "onset_of_direct_absorption_at_1_per_μm_eV": 4.91, "onset_above_band_gap_eV": 0.68, "onset_of_direct_absorption_at_10_per_μm_eV": 5.43, "direct_absorption_at_589_nm_per_μm": 0, "efficiency_of_an_ideal_solar_cell_0.5_μm_thick_by_direct_absorption_percent": 0.0}, "structure": {"cell": {"a": 5.957, "b": 5.045, "c": 14.485, "beta": 110.81}, "sites": [["Ba", "4e", 0.1523, 0.1885, 0.1619], ["Te", "4e", 0.4163, 0.2492, 0.4329], ["O", "4e", 0.1089, 0.1438, 0.3529], ["O", "4e", 0.286, 0.5687, 0.4744], ["O", "4e", 0.3912, 0.0746, 0.5537], ["O", "4e", 0.4911, 0.1303, 0.827]], "relaxed_in": "r²SCAN", "starting_structure": "a measured one from the Crystallography Open Database"}, "ground_state": {"method": "r²SCAN", "program": "dft", "energy_above_hull_meV_per_atom": 0, "magnetic_order": "none"}, "notes_on_the_results": {"notes": ["Every transition is moved up by 1.13 eV, which makes the least direct gap 4.23 eV, as in HSE06. That is also its band gap.", "The transition across r²SCAN's least direct gap, at Γ, is weak: its Kane energy 2|p|²/m is 0.20 eV, as a mean over polarisations. The first transition at that point whose mean Kane energy is 1 eV or more lies 0.91 eV higher.", "Direct absorption that is under 1 per μm, but can still matter in a thick piece, begins at the least direct gap of 4.23 eV.", "Some polarisation reaches 1 per μm at 4.41 eV, and at 5.02 eV all of them do, a spread of 0.61 eV. The first polarisation lies at 11° from a and the last perpendicular to the ab plane, 79° apart.", "Up to 11 eV, the mean ε₂, smoothed, has peaks of 2.1 at 6.0 eV and 4.5 at 9.4 eV.", "The onsets share the error of HSE06's gap. In our tests on crystals other than halides to which it gave 4 to 6 eV, HSE06 missed 14 measured band gaps by 0.4 eV on average, nearly always too narrow, and 28 edges of absorption by as much, either way."]}, "run_times": {"this_property": ["HSE06 single point (24 atoms, 18 k-points): 14 s on 16 vCPUs (AMD EPYC).", "r²SCAN single point with independent-particle optics, 2 runs (24 atoms, 50 k-points): 25 s (1 k-point for the optics, 61 empty bands) and 16 min (102 empty bands) on 4 vCPUs (AMD EPYC).", "Together these used 71 vCPU-minutes."]}}